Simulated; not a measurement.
{"formula": "Ac2CuSnO6", "space_group": "C2/m", "property": "magnetic ground state among collinear orders", "method": {"name": "r²SCAN", "program": "dft", "known_error": "On insulators without a U in our tests, it told rightly whether a magnet has a net moment or is an antiferromagnet in 124 of 135, missed measured ordered moments by 0.4 μB on average, and gave an order to 9 of 22 that really have none."}, "notes": ["The moments are spins alone, and a site's is that within a sphere whose radius is about 0.4 of its atom's shortest bond.", "A label such as O2 counts that element's sites, in the structure's order.", "The values with spin–orbit coupling rest on a further run, with no atom moved and the spins started along c. All the others leave it out."], "caution": "Some of these results are doubtful; see the notes after them.", "structure": {"cell": {"a": 10.215, "b": 5.594, "c": 5.69, "beta": 122.46}, "sites": [["Cu", "2a", 0, 0, 0], ["Ac", "4i", 0.2541, 0, 0.7673], ["Sn", "2d", 0, 0.5, 0.5], ["O", "4i", 0.2695, 0, 0.3488], ["O", "8j", 0.0468, 0.246, 0.8024]], "relaxed_in": "r²SCAN", "starting_structure": "a calculated one from the Alexandria database"}, "values": {"magnetic_order": "antiferromagnetic", "kind_of_order_is_decided_in_this_method": true, "net_moment_μB_per_formula_unit": 0.0, "site_moments_μB": {"Cu": [0.67, -0.67], "O2": [0.06, -0.06]}, "with_spin_orbit": {"sizes_of_spin_moments_μB": {"Cu": 0.67}}, "without_it_on_the_same_k_points": {"sizes_of_spin_moments_μB": {"Cu": 0.67}}, "list_of_orders": [{"order": "the ground state's order (spins opposed in all of the Cu–Cu pairs at 5.60 Å, all at 5.69 Å and half at 5.82 Å)", "energy_meV_per_magnetic_atom": -12.2}, {"order": "spins opposed in all of the Cu–Cu pairs at 5.60 Å, none at 5.69 Å and half at 5.82 Å", "energy_meV_per_magnetic_atom": -10.4}, {"order": "spins opposed in none of the Cu–Cu pairs at 5.60 Å, all at 5.69 Å and none at 5.82 Å", "energy_meV_per_magnetic_atom": -2.0}, {"order": "spins opposed in none of the Cu–Cu pairs at 5.60 Å, all at 5.69 Å and all at 5.82 Å", "energy_meV_per_magnetic_atom": -1.1}, {"order": "parallel spins", "energy_meV_per_magnetic_atom": 0}]}, "ground_state": {"method": "r²SCAN", "program": "dft", "energy_above_hull_meV_per_atom": 32}, "notes_on_the_results": {"notes": ["By their coarse meshes of k-points, the list's energies can be several meV off.", "The crystal lies 32 meV per atom above another structure of this formula, one from our own calculations in space group P2_1/c.", "Spins are opposed in all of the Cu–Cu pairs at 5.59 Å and in all at 5.69 Å. The spins form alternating (1 1 −1) layers, 4.0 Å apart.", "This is the lowest state found from seven collinear starts. The list's distances and energies, per Cu, are from rougher runs with fewer k-points, on the structure relaxed from parallel spins. With the two compared states relaxed and with the full k-points, this state lies 12.5 meV per Cu below parallel spins. The list leaves out further states, from +4.7 up.", "Without a U, the gap in r²SCAN of a compound with moments on an open d shell can be several times too narrow."]}}